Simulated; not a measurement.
{"formula": "Zr6MnAg", "space_group": "I4/mmm", "property": "magnetic moments under pressure", "method": {"name": "r²SCAN, from cells of slightly less and more volume with the shape and atoms relaxed, at 0 K", "program": "dft", "known_error": "In our tests of r²SCAN on three strongly magnetic metals, the net moment's fall with pressure was within 12% of the measured one in two of them, but three times too small in YFe₂, and in 29 crystals whose d ln m/d ln V was 1 or more, another meta-GGA found no magnetic order in half, and typically differed by a factor of two in the rest."}, "notes": ["The remaining notes are on the crystal's structure and ground state.", "r²SCAN can give a metal moments that are too large, or that the real one lacks, and can choose the wrong order."], "caution": "The crystal's structure or ground state is in some doubt; see the notes after the results.", "structure": {"cell": {"a": 4.756, "c": 15.013}, "sites": [["Zr", "4e", 0, 0, 0.2468], ["Zr", "8g", 0, 0.5, 0.1147], ["Mn", "2a", 0, 0, 0], ["Ag", "2b", 0, 0, 0.5]], "relaxed_in": "r²SCAN", "starting_structure": "a guess, made by putting other elements into a known structure and scaling its cell"}, "values": {"log_moment_slope_with_log_volume": 1.12, "hydrostatic_bulk_modulus_GPa": 92.8}, "ground_state": {"method": "r²SCAN", "program": "dft", "energy_above_hull_meV_per_atom": 106, "magnetic_order": "antiferromagnetic"}, "notes_on_the_results": {"notes": ["With 2% less and more volume (steps of 0.02 in ln V), and the shape and atoms relaxed, in the same magnetic order, the pressure changes by +1.93 and −1.78 GPa, which is a bulk modulus of 92.8 GPa. Each 1% of volume changes a by 0.24% and c by 0.53%.", "The integral of the spin density's size, which is 0.58 μB per atom, changes by −2.31% when squeezed and by +2.18% when stretched, so d ln m/d ln V is 1.12.", "The remaining notes are on the crystal's structure and ground state.", "Against the structure on which the magnetic orders were first compared, the lowest one's relaxation strains the crystal by up to 1.3%."]}, "run_times": {"this_property": ["r²SCAN relaxation in a fixed cell, 8 runs (16 atoms, 256 k-points, spin-polarised): from 30 s (1 step) to 2.5 min (2 steps) on 16 vCPUs, summing to 8.2 min."]}}